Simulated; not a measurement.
{"formula": "Eu2FeH6", "space_group": "Fm-3m", "property": "band gap", "method": {"name": "HSE06, without phonons or spin–orbit coupling", "program": "our DFT code", "known_error": "In our tests on three rock-salt chalcogenides of divalent europium, HSE06's gap was 1 to 1.5 eV narrower than the measured one, and we have no test on its other compounds."}, "notes": ["The least direct gap is taken within one spin.", "With divalent europium this gap depends on the code: VASP's is usually about 0.3 eV narrower than our DFT code's.", "If this gap lies between the filled and the empty d levels of Fe, HSE06 may overstate it, since in pyrite it sets such levels over 1 eV farther apart than GW does (Zhang and Jiang, 2021, Front. Chem. 9, 747972).", "HSE06 with spin–orbit coupling isn't set up here for magnets.", "The remaining notes are on the crystal's structure and ground state.", "r²SCAN can make the volume of a compound of divalent Eu 5% too small.", "r²SCAN puts europium's filled 4f states too high, so the real gap may be much wider than r²SCAN's.", "r²SCAN can choose the wrong magnetic order, or give one to a crystal that really has none."], "structure": {"cell": {"a": 7.264}, "sites": [["Eu", "8c", 0.25, 0.25, 0.25], ["Fe", "4a", 0, 0, 0], ["H", "24e", 0.2225, 0, 0]], "relaxed_in": "r²SCAN", "starting_structure": "a calculated one from the Materials Project"}, "values": {"band_gap_eV": 2.17, "gap_type": "indirect, but nearly direct", "valence_top_at": "W", "conduction_bottom_at": "X", "least_direct_gap_eV": 2.19, "least_direct_gap_at": "X", "band_gap_with_spin_orbit_eV": null}, "ground_state": {"method": "r²SCAN", "program": "our DFT code", "energy_above_hull_meV_per_atom": 0, "band_gap_eV": 0.11, "magnetic_order": "ferromagnetic"}, "notes_on_the_results": {"notes": ["Both edges belong to the majority spin."]}, "run_times": {"this_property": ["Our DFT code, HSE06 single point (9 atoms, 4×4×4 k-mesh, spin-polarised): 10 s on 16 vCPUs (AMD EPYC)."]}}